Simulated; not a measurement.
{"material": "amorphous SiO₂/largely crystalline HfO₂ with an oxide layer of 75% Eu and 25% Pr", "family": "dipole layers between amorphous silica and largely crystalline hafnia", "design": {"dopant": "Eu", "codopant": "Pr", "share": 25}, "added_cations_1e14_per_cm2": {"Eu": 5.44, "Pr": 1.81}, "method": "Learned potentials made this structure. NEP89 quenched the two films, and PET-MAD relaxed them, and then, with every mass set to 25 u, melted the middle of the stack at 5000 K, held it at 3200 K for 4.5 ps, cooled it to 1400 K in 9 ps and then to 100 K, and relaxed it. r²SCAN in VASP at 420 eV (PAW, Γ point, dipole correction) then relaxed it for up to 12 steps, towards 0.12 eV/Å. Atoms tagged 0 stayed where the potentials put them, and those tagged 2 moved as one body. A threshold shift is the vacuum step of a blank, which is the same stack with a layer of HfO₂, less this stack's. The learned potential is poor for open 4f shells, so it melted Y in place of Eu, and only the DFT relaxation tells the two apart. There Eu is trivalent, with its 4f electrons held in the core, so their levels are left out of the gap. The learned potential is poor for open 4f shells, so it melted La in place of Pr, and only the DFT relaxation tells the two apart. There Pr is trivalent, with its 4f electrons held in the core, so their levels are left out of the gap. Our DFT code has no PAW file of Eu, Gd or Yb with 4f in the core, so VASP calculated these cells. The undoped ones are our DFT code's.", "check_against_measurements": "This method missed its check: for six elements, differences between mean shifts were 0.32 V off, where 0.25 was allowed and predicting no change gives 0.44. That supports a large change's direction, and not its size. The other quantities are unchecked. No measured shift was compared for Eu. No measured shift was compared for Pr.", "limits": "There is no silicon channel, gate metal or fixed charge, and the layer was put at the interface by hand. The potentials have no explicit long-range electrostatics. PET-MAD's energies favour large dipoles more than r²SCAN's do, so it probably exaggerates differences between layers. The slab's free faces can set its gap. The melt's height is fixed by an assumed volume for each oxide, which the added thickness mostly repeats.", "note": "This is one small glass. Its step scatters from glass to glass by 0.6 to 1.2 V, depending on the layer, so only the mean of many is a prediction. A state's shares are of its weight inside VASP's PAW spheres, and another division would give other shares.", "caution": "Some of these results are doubtful; see the notes after them.", "zero_of_the_shifts": "The blank only adds HfO₂ to HfO₂, which should shift nothing, yet its vacuum step lies 0.26 ± 0.05 V from that of the stack with no layer, for an unknown cause. So the zero of these shifts is unsure by about that much, and those from the blank were mostly more negative than the measured ones.", "threshold_shift_of_all_cells_V": {"mean": -0.383, "standard_error": 0.066, "cells": 128, "mean_from_the_stack_with_no_layer": -0.118}, "r2SCAN": {"vacuum_step_hafnia_less_silica_eV": -1.174, "slab_gap_eV": 4.317, "highest_filled_state_shares": {"Si": 0.0, "O": 0.86, "Hf": 0.02, "Eu": 0.11, "Pr": 0.02}, "lowest_empty_state_shares": {"Si": 0.0, "O": 0.14, "Hf": 0.86, "Eu": 0.0, "Pr": 0.0}, "threshold_shift_V": -0.847, "largest_force_left_eV_per_angstrom": 0.234, "dopants": {"Eu": {"effective_coordination_number": 5.26, "oxygen_bond_angstrom": 2.302, "share_of_its_oxygens_on_Si": 0.44, "share_of_its_oxygens_on_Hf": 0.59}, "Pr": {"effective_coordination_number": 5.99, "oxygen_bond_angstrom": 2.422, "share_of_its_oxygens_on_Si": 0.27, "share_of_its_oxygens_on_Hf": 0.55}}, "Si_O_Si_bridges": 42, "oxygens_on_one_Si": 12, "O_O_bonds": 0}, "structure_from_the_learned_potentials": {"cell_angstrom": [10.5, 10.5, 29.0], "elements": "Si O O Si O O Si O O O O O O O O O O O Si Si O Si O O O O Si Si O O Si O O Si Si O Si O Si Si O O O O Si Si O O O O O O O Si Si O O O Si Si Si O O Si O O O Si O O O Si O Hf Hf O Hf O O O Hf O O Hf O O O O O O Hf Hf Hf O O O O Hf O Hf Hf O O Hf Hf O O Hf O Hf Hf O Hf O Hf O Hf O O O O O Hf O O Hf O O O Hf O O O O O O O O O O O Hf O Hf Eu Pr Eu Eu Eu O O O O Pr O O O O Eu Eu O O O O", "tags": "11011001011100100110111101100100010001010000011110010010001101101000101011122212211221222112121122221112122112222112111122112212112121122122111211111111111111111111", "positions_angstrom": [[5.225, 9.462, 11.007], [3.586, 6.554, 9.885], [6.627, 9.704, 5.422], [1.167, 9.608, 12.209], [8.619, 6.299, 11.695], [6.718, 4.893, 7.615], [4.509, 2.993, 8.328], [5.871, 2.96, 9.215], [7.6, 8.615, 7.713], [1.378, 0.746, 12.335], [5.816, 5.709, 11.488], [6.57, 9.601, 10.103], [5.556, 5.339, 5.278], [1.045, 4.351, 5.939], [4.077, 9.975, 9.982], [8.348, 3.036, 8.279], [1.243, 9.675, 5.552], [7.694, 4.603, 10.159], [10.237, 6.007, 11.166], [0.204, 8.68, 6.329], [4.799, 8.024, 11.55], [6.702, 9.891, 13.502], [3.424, 2.415, 12.856], [0.082, 7.073, 9.996], [4.457, 6.346, 7.398], [7.505, 8.495, 13.42], [4.322, 6.506, 11.35], [7.862, 9.688, 6.498], [9.864, 2.401, 6.242], [0.098, 4.602, 10.486], [4.021, 10.445, 8.438], [7.293, 3.114, 5.83], [2.915, 6.08, 5.305], [0.534, 3.095, 9.906], [3.371, 5.82, 8.46], [4.822, 3.277, 6.749], [7.117, 3.914, 8.859], [1.157, 9.316, 10.576], [1.555, 5.878, 6.194], [7.268, 5.996, 10.823], [3.652, 4.265, 8.878], [3.831, 10.454, 5.318], [1.917, 5.953, 7.776], [3.85, 1.557, 8.528], [6.113, 4.17, 6.277], [2.006, 2.294, 12.168], [7.173, 7.151, 9.724], [5.414, 9.567, 17.676], [5.534, 10.218, 12.404], [1.891, 1.73, 6.171], [5.171, 9.845, 7.456], [0.244, 6.296, 12.705], [8.015, 0.734, 6.987], [0.844, 2.901, 6.675], [5.743, 8.818, 16.215], [9.223, 9.119, 5.82], [2.683, 10.059, 7.602], [0.941, 3.118, 8.289], [0.087, 8.64, 9.545], [7.613, 8.654, 9.327], [2.395, 0.167, 6.116], [7.68, 0.67, 13.423], [4.332, 7.975, 16.058], [8.362, 2.306, 6.808], [1.976, 2.708, 10.599], [4.749, 7.971, 5.399], [0.517, 7.113, 5.937], [4.431, 6.442, 5.784], [9.066, 9.143, 9.853], [0.293, 8.938, 7.936], [9.931, 2.074, 10.481], [5.069, 9.499, 5.857], [0.09, 9.304, 18.012], [5.912, 2.287, 19.522], [9.148, 0.247, 18.485], [3.723, 9.294, 21.902], [4.841, 7.546, 22.191], [6.206, 0.543, 23.664], [8.762, 6.068, 14.798], [3.722, 5.8, 21.903], [4.838, 0.545, 22.189], [2.212, 4.201, 19.185], [8.088, 3.756, 16.685], [7.504, 9.288, 23.292], [3.723, 2.297, 21.901], [10.45, 7.589, 20.075], [8.974, 5.792, 21.903], [6.25, 2.289, 21.705], [8.648, 0.539, 23.714], [8.068, 8.982, 18.747], [9.345, 7.663, 13.709], [2.256, 9.293, 23.296], [1.1, 5.919, 19.542], [3.399, 4.047, 23.715], [2.23, 2.334, 17.569], [7.376, 3.774, 19.502], [8.648, 4.037, 23.713], [4.838, 4.048, 22.189], [8.653, 7.541, 23.72], [7.501, 2.288, 23.29], [3.396, 0.657, 17.732], [7.396, 0.876, 19.285], [2.321, 6.298, 17.501], [2.253, 2.295, 23.291], [3.824, 7.431, 18.225], [0.957, 4.045, 23.665], [8.975, 9.288, 21.902], [1.316, 9.221, 19.593], [4.956, 4.021, 20.104], [10.092, 7.54, 22.194], [10.088, 4.04, 22.19], [1.004, 9.284, 21.712], [7.504, 5.79, 23.292], [10.378, 0.481, 20.094], [6.341, 9.503, 19.556], [3.405, 7.548, 23.722], [1.19, 2.442, 19.529], [2.268, 0.293, 15.995], [4.046, 4.508, 15.618], [4.986, 0.487, 20.074], [6.252, 9.287, 21.708], [6.211, 7.541, 23.665], [2.704, 4.342, 17.017], [2.518, 7.44, 19.814], [6.207, 4.044, 23.663], [2.253, 5.796, 23.295], [6.424, 3.776, 14.348], [1.0, 2.289, 21.707], [7.028, 7.865, 16.313], [6.21, 5.567, 19.552], [6.251, 5.791, 21.707], [2.307, 0.673, 19.461], [1.001, 5.789, 21.709], [4.996, 1.954, 17.767], [10.135, 2.333, 18.202], [3.399, 0.547, 23.714], [8.973, 2.288, 21.899], [5.353, 7.607, 19.836], [0.962, 7.54, 23.67], [0.958, 0.545, 23.664], [9.054, 0.62, 16.554], [8.984, 4.233, 18.378], [7.733, 5.986, 18.292], [10.089, 0.54, 22.19], [4.45, 4.12, 13.504], [7.338, 1.91, 15.451], [10.291, 4.485, 14.261], [9.175, 7.61, 17.324], [2.097, 8.716, 15.41], [10.1, 9.477, 12.703], [10.418, 8.138, 15.336], [1.11, 3.983, 15.876], [10.307, 4.108, 20.089], [6.564, 5.446, 15.939], [3.518, 5.801, 12.511], [2.781, 9.164, 17.99], [5.969, 9.962, 15.032], [4.989, 5.726, 17.975], [0.484, 1.759, 16.112], [9.616, 1.34, 12.486], [10.28, 5.754, 17.992], [0.802, 3.11, 12.884], [2.123, 8.88, 13.258], [9.492, 2.428, 14.509]]}, "structure_after_r2SCAN": {"cell_angstrom": [10.5, 10.5, 29.0], "elements": "Si O O Si O O Si O O O O O O O O O O O Si Si O Si O O O O Si Si O O Si O O Si Si O Si O Si Si O O O O Si Si O O O O O O O Si Si O O O Si Si Si O O Si O O O Si O O O Si O Hf Hf O Hf O O O Hf O O Hf O O O O O O Hf Hf Hf O O O O Hf O Hf Hf O O Hf Hf O O Hf O Hf Hf O Hf O Hf O Hf O O O O O Hf O O Hf O O O Hf O O O O O O O O O O O Hf O Hf Eu Pr Eu Eu Eu O O O O Pr O O O O Eu Eu O O O O", "tags": "11011001011100100110111101100100010001010000011110010010001101101000101011122212211221222112121122221112122112222112111122112212112121122122111211111111111111111111", "positions_angstrom": [[5.239, 9.523, 10.962], [3.592, 6.624, 9.84], [6.627, 9.704, 5.422], [1.372, 9.61, 12.04], [8.614, 6.289, 11.692], [6.718, 4.893, 7.615], [4.509, 2.993, 8.328], [5.87, 2.965, 9.219], [7.6, 8.615, 7.713], [1.666, 0.711, 12.016], [5.779, 5.735, 11.438], [6.562, 9.685, 10.028], [5.556, 5.339, 5.278], [1.045, 4.351, 5.939], [4.048, 9.964, 9.968], [8.348, 3.036, 8.279], [1.243, 9.675, 5.552], [7.685, 4.648, 10.134], [10.205, 6.08, 11.075], [0.204, 8.68, 6.329], [4.89, 8.072, 11.524], [6.797, 10.132, 13.302], [3.802, 2.346, 12.564], [-0.064, 7.031, 9.804], [4.457, 6.346, 7.398], [7.63, 8.756, 13.167], [4.3, 6.601, 11.309], [7.862, 9.688, 6.498], [9.864, 2.401, 6.242], [0.117, 4.617, 10.579], [4.021, 10.445, 8.438], [7.293, 3.114, 5.83], [2.915, 6.08, 5.305], [0.608, 3.157, 9.9], [3.371, 5.82, 8.46], [4.822, 3.277, 6.749], [7.117, 3.914, 8.859], [1.239, 9.172, 10.457], [1.555, 5.878, 6.194], [7.253, 6.027, 10.817], [3.652, 4.265, 8.878], [3.831, 10.454, 5.318], [1.917, 5.953, 7.776], [3.85, 1.557, 8.528], [6.113, 4.17, 6.277], [2.292, 2.237, 12.109], [7.176, 7.215, 9.761], [5.634, 9.807, 17.402], [5.539, 10.35, 12.302], [1.891, 1.73, 6.171], [5.171, 9.845, 7.456], [0.306, 6.561, 12.517], [8.015, 0.734, 6.987], [0.844, 2.901, 6.675], [5.954, 9.062, 15.949], [9.223, 9.119, 5.82], [2.683, 10.059, 7.602], [0.941, 3.118, 8.289], [0.064, 8.623, 9.498], [7.618, 8.704, 9.324], [2.395, 0.167, 6.116], [7.733, 0.923, 13.17], [4.572, 8.199, 15.782], [8.362, 2.306, 6.808], [2.039, 2.876, 10.628], [4.749, 7.971, 5.399], [0.517, 7.113, 5.937], [4.431, 6.442, 5.784], [9.073, 9.19, 9.857], [0.293, 8.938, 7.936], [9.998, 2.119, 10.38], [5.069, 9.499, 5.857], [0.409, 9.681, 17.613], [6.201, 2.607, 19.131], [9.434, 0.588, 18.08], [3.995, 9.629, 21.499], [5.113, 7.881, 21.788], [6.478, 0.878, 23.26], [8.897, 6.361, 14.665], [3.994, 6.134, 21.5], [5.11, 0.88, 21.785], [2.459, 4.539, 18.825], [8.321, 4.031, 16.371], [7.776, 9.623, 22.889], [3.995, 2.632, 21.498], [10.693, 7.92, 19.656], [9.246, 6.127, 21.5], [6.522, 2.624, 21.302], [8.92, 0.874, 23.31], [8.35, 9.344, 18.428], [9.443, 7.9, 13.535], [2.528, 9.628, 22.892], [1.351, 6.247, 19.172], [3.671, 4.382, 23.312], [2.539, 2.66, 17.211], [7.641, 4.076, 19.156], [8.92, 4.372, 23.309], [5.11, 4.382, 21.786], [8.925, 7.876, 23.316], [7.773, 2.623, 22.886], [3.688, 0.973, 17.381], [7.666, 1.208, 18.868], [2.571, 6.671, 17.135], [2.525, 2.63, 22.888], [4.099, 7.75, 17.942], [1.229, 4.38, 23.262], [9.247, 9.623, 21.499], [1.588, 9.567, 19.213], [5.226, 4.328, 19.714], [10.364, 7.875, 21.791], [10.36, 4.375, 21.786], [1.276, 9.619, 21.308], [7.775, 6.124, 22.889], [10.646, 0.818, 19.705], [6.63, 9.849, 19.204], [3.677, 7.882, 23.318], [1.455, 2.753, 19.139], [2.61, 0.569, 15.678], [4.302, 4.73, 15.37], [5.261, 0.831, 19.685], [6.524, 9.622, 21.304], [6.483, 7.876, 23.262], [2.914, 4.684, 16.71], [2.764, 7.757, 19.471], [6.479, 4.378, 23.26], [2.525, 6.13, 22.892], [6.681, 4.049, 14.066], [1.272, 2.624, 21.304], [7.243, 8.126, 16.019], [6.479, 5.871, 19.204], [6.523, 6.125, 21.304], [2.571, 1.005, 19.088], [1.273, 6.124, 21.306], [5.351, 2.215, 17.343], [10.413, 2.635, 17.815], [3.671, 0.881, 23.31], [9.244, 2.623, 21.496], [5.618, 7.928, 19.506], [1.234, 7.875, 23.267], [1.229, 0.88, 23.261], [9.306, 0.904, 16.157], [9.253, 4.509, 18.026], [7.991, 6.25, 17.965], [10.361, 0.874, 21.786], [4.669, 4.199, 13.238], [7.483, 2.186, 15.21], [10.36, 4.734, 14.05], [9.403, 7.884, 17.037], [2.282, 8.894, 15.286], [10.304, 9.592, 12.567], [10.56, 8.401, 15.074], [1.295, 4.343, 15.627], [10.574, 4.415, 19.713], [6.766, 5.703, 15.689], [3.465, 5.892, 12.436], [3.075, 9.489, 17.689], [6.151, 10.262, 14.842], [5.238, 6.054, 17.66], [0.815, 2.045, 15.629], [9.771, 1.384, 12.377], [10.552, 6.011, 17.638], [1.223, 2.877, 13.166], [2.335, 8.895, 13.075], [9.498, 2.74, 14.185]]}, "notes_on_the_results": {"known_limit": "Where our DFT code holds a lanthanide's 4f shell in the core, it uses pslibrary's PAW files with an added f projector. That projector was set by agreement with VASP, so a repeat in VASP isn't wholly independent. "}, "run_times": ["melt and quench of 2 cells with the learned potential PET-MAD, 64 runs (164 atoms): 2,054 to 5,279 s each on 4 vCPUs (AMD EPYC, Intel Xeon).", "r²SCAN relaxation in VASP, 128 runs (164 atoms): 1,186 to 5,922 s each on 16 vCPUs (AMD EPYC, Intel Xeon).", "HSE06 single point in VASP, 4 runs (164 atoms): 1,214 to 2,394 s each on 16 vCPUs (AMD EPYC)."]}